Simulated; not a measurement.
{"formula": "TaFe6Al5", "space_group": "P2/m", "property": "relaxed structure and formation energy", "method": {"name": "r²SCAN", "program": "dft", "known_error": "On magnetic metals in our tests, it missed measured formation enthalpies by 0.08 eV per atom and volumes by 2% on average. Its competing phases and elements may have used any of our builds. Put on one zero, their energies agreed within 0.13 meV per atom in nine of ten, but about one magnetic run in fifty ended in another state."}, "notes": ["A learned potential took the relaxation's first steps, and DFT finished it. No distortion of lower symmetry was looked for, except any that an order of spins or orbitals brings, so the crystal may be unstable against one.", "The values with spin–orbit coupling rest on a further run, with no atom moved and the spins started along c. All the others leave it out.", "The hull is built from a list of measured and predicted phases of these elements, in the same method. Most of those were relaxed by a learned potential and then loosely by DFT, which in a few left the potential's cell as it was.", "In our tests the cohesive energies of 22 transition metals missed by 0.4 eV per atom on average, and a compound carries its elements' errors in proportion.", "The states at the Fermi level are averaged over about 0.1 eV.", "A label such as Fe1 counts that element's sites, in the structure's order.", "The formation energy is relative to bcc Ta, ferromagnetic bcc Fe and fcc Al.", "r²SCAN puts the magnetic metals Cr, Fe and Co too low in energy beside many of their compounds, so one that has been made can seem unstable, most of all where that element is among its competing phases. In our tests, the formation energies of CoSb, Co₂P, Zr₂Co, HfCo₂, FeGe, FeSi and Cr₃Si lay about 0.1 to 0.2 eV per atom above measured ones, but those of Pt's alloys with Cr or Fe (CrPt₃, FePt, FePt₃ and Fe₃Pt) lay about as far below.", "r²SCAN can give a metal moments that are too large, or that the real one lacks, and can choose the wrong order."], "structure": {"cell": {"a": 4.134, "b": 5.887, "c": 6.462, "beta": 106.21}, "sites": [["Ta", "1a", 0, 0, 0], ["Fe", "2j", 0.5, 0.2523, 0], ["Fe", "4o", 0.1412, 0.2531, 0.3493], ["Al", "1b", 0, 0.5, 0], ["Al", "2m", 0.3628, 0, 0.6758], ["Al", "2n", 0.3677, 0.5, 0.6799]], "relaxed_in": "r²SCAN", "before_relaxation": {"source": "a calculated one from the Alexandria database", "space_group": "Cmmm", "cell": {"a": 4.108, "b": 12.294, "c": 5.807}, "sites": [["Ta", "2a", 0, 0, 0], ["Fe", "4l", 0, 0.5, 0.256], ["Fe", "8n", 0, 0.1699, 0.2544], ["Al", "2d", 0, 0, 0.5], ["Al", "4i", 0, 0.3335, 0], ["Al", "4j", 0, 0.3353, 0.5]]}}, "values": {"formation_energy_eV_per_atom": -0.194, "energy_above_hull_meV_per_atom": 72, "cohesive_energy_eV_per_atom": 4.69, "band_gap_eV": 0.0, "states_at_fermi_level_per_eV_per_atom": 0.51, "unenhanced_sommerfeld_coefficient_mJ_per_K2_per_mol_of_atoms": 1.21, "density_g_per_cm3": 7.16, "volume_Å3_per_atom": 12.58, "magnetic_order": "antiferromagnetic", "kind_of_order_is_decided_in_this_method": true, "net_moment_μB_per_formula_unit": 0.0, "formation_energy_with_spin_orbit_eV_per_atom": -0.195, "band_gap_with_spin_orbit_eV": 0.0, "states_at_fermi_level_with_spin_orbit_per_eV_per_atom": 0.51, "dimensions_of_bonding": 3, "is_polar": false, "nearest_neighbours_Å": {"Fe–Al": 2.46, "Ta–Fe": 2.55}, "neighbours": {"Ta": "8 Fe (4 at 2.55 and 4 at 2.63 Å) and 6 Al (2 at 2.87, 2 at 2.90 and 2 at 2.94 Å)", "Fe1": "6 Al (2 at 2.46, 2 at 2.50 and 2 at 2.53 Å), 2 Ta at 2.55 Å and 6 Fe at 2.92 to 3.03 Å", "Fe2": "7 Al at 2.52 to 2.61 Å, 6 Fe (1 at 2.53 and 5 at 2.91 to 3.06 Å) and 1 Ta at 2.63 Å", "Al1": "8 Fe (4 at 2.53 and 4 at 2.61 Å), 4 Al (2 at 2.85 and 2 at 2.89 Å) and 2 Ta at 2.94 Å", "Al2": "8 Fe at 2.50 to 2.58 Å, 3 Al (1 at 2.81 and 2 at 2.94 Å) and 2 Ta at 2.87 and 2.90 Å", "Al3": "8 Fe at 2.46 to 2.55 Å and 5 Al at 2.83 to 2.94 Å"}, "lowest_mixture_of_other_formulas": [{"formula": "Fe2Al", "space_group": "P-3m1", "share_of_atoms": 0.667, "formation_energy_eV_per_atom": -0.227, "structure_is_from": "Alexandria"}, {"formula": "TaAl3", "space_group": "I4/mmm", "share_of_atoms": 0.222, "formation_energy_eV_per_atom": -0.369, "structure_is_from": "the Materials Project"}, {"formula": "Fe2TaAl", "space_group": "Fm-3m", "share_of_atoms": 0.111, "formation_energy_eV_per_atom": -0.289, "structure_is_from": "the Materials Project"}], "energy_above_that_mixture_meV_per_atom": 72}, "notes_on_the_results": {"notes": ["The crystal's relaxation began in space group Cmmm with 12 atoms in the primitive cell, and didn't keep that symmetry.", "No other structure of this formula was found to lie lower."]}, "run_times": {"relaxation_and_ground_state": ["The learned potential PET-OMat, first guess at the structure, which DFT may not use (12 atoms): 10 s on 4 vCPUs (AMD EPYC).", "r²SCAN single point, 2 runs (12 atoms, 72 k-points, spin-polarised): 1.7 to 4.6 min each on 4 vCPUs (AMD EPYC).", "r²SCAN single point, 4 runs (12 atoms, spin-polarised, light settings): from 23 s (270 k-points) to 3.4 min (420 k-points) on 16 vCPUs (AMD EPYC), summing to 8.1 min.", "r²SCAN relaxation, 10 runs (spin-polarised): from 18 s (12 atoms, 270 k-points, 6 steps) to 2.2 min (12 atoms, 270 k-points, 13 steps) on 16 vCPUs (AMD EPYC), summing to 11 min.", "r²SCAN single point (12 atoms, 320 k-points, light settings): 12 s on 4 vCPUs (AMD EPYC).", "r²SCAN single point, 57 runs (spin-polarised): from 7 s (12 atoms, 320 k-points, light settings) to 69 s (24 atoms, 288 k-points) on 16 vCPUs (AMD EPYC), summing to 22 min.", "r²SCAN single point with band energies (24 atoms, 288 k-points, bands at 260 k-points, spin-polarised): 2.1 min on 16 vCPUs (AMD EPYC).", "r²SCAN single point with density of states (24 atoms, 80 k-points, 640-point k-mesh for the density of states, spin-polarised): 42 s on 16 vCPUs (AMD EPYC).", "r²SCAN+SOC single point with density of states (24 atoms, 80 k-points, 640-point k-mesh for the density of states): 3.3 min on 16 vCPUs (AMD EPYC).", "Together these used 13 vCPU-hours."]}}